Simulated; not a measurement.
{"property": "formation energy and charge levels of a defect in a 2D semiconductor or insulator", "host": "monolayer WSSe (Janus 2H)", "formula": "WSSe", "defect": "the atoms of OH on a site of S", "symbol": "OH_S", "series": ["Groups on a site of S, in monolayer WSSe, with what is put in changing", "Monolayers with OH on the site of an anion, with the host changing"], "method": "Plane-wave PAW DFT in our DFT code, on a free-standing monolayer that repeats only in its plane, with no symmetry and no vibrations. r²SCAN+rVV10 made 89 rough relaxations in a cell of 48 sites at one k-point, from different sites, remade bonds, random moves and net spins, and from the lowest neutral shapes among 120 relaxations in the learned potential PET-MAD and in another. r²SCAN+rVV10 relaxed the lowest few at each charge in the main cell of 108 sites at Γ, and HSE06, which has no dispersion here, relaxed the lowest few of those, and each charge's shape at the next. r²SCAN+rVV10 also tried HSE06's lowest. rev-vdW-DF2 relaxed only r²SCAN+rVV10's lowest, or failing that HSE06's. Each of these three functionals has its own lattice, which is held. Forces were brought under 0.025 eV/Å. The charges from −2 to +2 were tried. The screened hybrid is a single point on HSE06's structure. It is r²SCAN with a share of exact exchange that follows the sheet's calculated screening, from 7% at short range to 100% at long range. Spin–orbit coupling is only in the values that name it, which are single points with any moment along the normal. Each listed charge's lowest state in the main cell was tested by our DFT code's search for lower electronic states. A charged cell is corrected to a lone defect by our own form of the dielectric-slab correction (after Komsa and others, Phys. Rev. X 4, 031044), with r²SCAN+rVV10's static polarisabilities and the far atoms' potentials.", "lab_check_and_known_error": "This kind missed its lab check for levels, sites and ionisation energies, and passed it for the type of doping. The levels were measured by tunnelling in Mo and W dichalcogenides on substrates, while these sheets are free, and are themselves uncertain by 0.1 to 0.35 eV. With spin–orbit shifts added, HSE06's one-electron levels missed 21 measured depths by 0.30 eV on average (14% of the gap, against a mark of 10%), mostly by being shallower, and ordered 87% of clearly different pairs rightly. Its charge transition levels missed 12 by 0.29 eV (15%), the screened hybrid's by 0.27 (14%), and both ordered only 55% rightly. HSE06 had the measured type of doping in 24 of 26 cases, and the site, shape or spin in 10 of 14, some of them measured on thicker crystals, and two hosts' ionisation energies missed by 3% on average. Before doubtful measurements were set aside those were 25 of 29, 10 of 15 and, for three hosts, 6%. No formation energy was checked against a measurement. In r²SCAN+rVV10, and mostly in Mo and W dichalcogenides, a cell about twice as large moved formation energies and levels by 0.02 eV on average (under 1% of the mean energy or gap), though a shallow carrier's can move by 0.2. In that functional VASP repeated 49 formation energies to 0.02 eV on average (0.7% of their mean size), and 99 levels to under 0.01 eV (0.3% of the gap). In 59 cases from across this kind, a search with three times the starts found an HSE06 state that was over 0.1 eV lower (4% of a typical gap) at 10 of 195 charges, by up to 0.85 eV, though at none in a Mo or W dichalcogenide.", "definitions": "A defect counts as named while its guests stay near their sites and no other atom leaves its own by most of a bond. Other defects of the same atoms, such as swaps, weren't searched in full. Charge transition levels are thermodynamic, between the lowest shapes and spins found at each charge, and include the weakly screened energy of charging a sheet in vacuum. Of the band gaps, only the screened hybrid's and G₀W₀'s have that energy too, so a level just beyond another method's edge (a negative depth) can be inside a free sheet's gap. The screened hybrid's depths can be a few tenths of an eV too large, as its gap is mostly wider than G₀W₀'s and lacks spin–orbit coupling. A substrate or a dielectric would narrow the gap, and make donors and acceptors shallower. A carrier spreads over the cell if its mean weight on the outer half of the atoms is over 60% of that on all. A charge that is only such a carrier isn't counted, and a method that doesn't hold a charge has no value for its levels. A defect that is positive at mid-gap acts as a donor, and one that is negative as an acceptor, while a neutral one may still be a deep trap. There two charges are given where a level lies within 0.1 eV, and a neutral defect's spread carrier counts as given up. The screening length is 2π times the in-plane polarisability. One-electron levels are Kohn–Sham eigenvalues above that method's valence band, aligned by the far atoms with no charge correction. They're among the ten bands on either side of the last filled one, less those that spread over the cell. Without spin or spin–orbit coupling each holds two electrons. HSE06's solid reservoirs have r²SCAN+rVV10's cells, which are scaled to its own minimum unless they hold layers, chains or molecules. In a limit that is rich in one of the host's elements, the monolayer sets the other's, and no further compound is considered. A method in which the monolayer is unstable against its elements has no such limits. Heights count from the bent sheet, and nearest atoms are in Å from the defect's middle, with z along the normal. Moments are Hirshfeld's. A small v is a vacancy.", "notes": ["OH_S(0) is counted, in r²SCAN+rVV10 and the runs that start from it, with another shape. There: One O lies 0.42 Å inwards from a site of S, with 1 H at 0.97 Å and 3 W at 2.19 and 2.21 (×2) Å. One H lies 0.55 Å outwards from a site of S, with 1 O at 0.97 Å.", "At the charge +2, r²SCAN+rVV10 didn't hold a further hole at the defect.", "In r²SCAN+rVV10 the level to the charge -2 lies well inside the conduction band, and isn't listed."], "host_values": {"vacuum": "Energies count from the mean of the two faces' vacuum levels. In HSE06 that of the S face, at positive z, lies 0.74 eV above the Se face's.", "lattice_constants_Å": {"HSE06": [3.222], "r²SCAN+rVV10": [3.234], "rev-vdW-DF2": [3.238]}, "bonds_in_HSE06_Å": {"W–S": [2.41], "W–Se": [2.52]}, "band_gap_eV": {"HSE06": 2.24, "screened hybrid": 2.76, "r²SCAN+rVV10": 1.85, "rev-vdW-DF2": 1.74, "r²SCAN+rVV10 with spin–orbit coupling": 1.58, "G₀W₀ from r²SCAN, on HSE06's structure": 2.54}, "valence_band_from_the_vacuum_eV": {"HSE06": -5.82, "screened hybrid": -6.12, "r²SCAN+rVV10": -5.67, "rev-vdW-DF2": -5.64, "r²SCAN+rVV10 with spin–orbit coupling": -5.43}, "static_screening_length_in_r²SCAN+rVV10_Å": 41.2, "formation_energy_eV_per_formula_unit": {"HSE06": -2.31, "r²SCAN+rVV10": -2.05, "rev-vdW-DF2": -1.95}}, "formation_energy_when_neutral_eV": {"caution": "Some of these results are doubtful; see the notes after them.", "from O₂ gas, H₂ gas and α-S": {"HSE06": 0.39, "r²SCAN+rVV10": 0.08, "rev-vdW-DF2": 0.15}, "notes_on_the_results": {"caution": ["In rev-vdW-DF2 a carrier spreads over the cell, unlike in HSE06. At the charge 0, r²SCAN+rVV10 has another shape or spin than HSE06, and rev-vdW-DF2 starts from that."]}}, "charge_with_the_Fermi_level_at_mid_gap": {"HSE06": "+1", "screened hybrid": "+1", "r²SCAN+rVV10": "+1", "rev-vdW-DF2": "+1"}, "charges_stable_within_the_gap": {"HSE06": [1, 0], "screened hybrid": [1, 0, -1]}, "charge_transition_levels": [{"transition": "(+1/0)", "caution": "Some of these results are doubtful; see the notes after them.", "from_the_vacuum_eV": {"HSE06": -4.24, "screened hybrid": -4.25, "r²SCAN+rVV10": -4.31, "rev-vdW-DF2": -4.38, "r²SCAN+rVV10 with spin–orbit coupling": -4.35}, "above_the_valence_band_eV": {"HSE06": 1.58, "screened hybrid": 1.87, "r²SCAN+rVV10": 1.35, "rev-vdW-DF2": 1.26, "r²SCAN+rVV10 with spin–orbit coupling": 1.08}, "below_the_conduction_band_eV": {"HSE06": 0.66, "screened hybrid": 0.9, "r²SCAN+rVV10": 0.5, "rev-vdW-DF2": 0.48, "r²SCAN+rVV10 with spin–orbit coupling": 0.5}, "notes_on_the_results": {"caution": ["In rev-vdW-DF2 a carrier spreads over the cell, unlike in HSE06. At the charge 0, r²SCAN+rVV10 has another shape or spin than HSE06, and rev-vdW-DF2 starts from that."]}}, {"transition": "(0/-1)", "caution": "Some of these results are doubtful; see the notes after them.", "from_the_vacuum_eV": {"HSE06": -3.5, "screened hybrid": -3.54, "r²SCAN+rVV10": -3.58, "rev-vdW-DF2": -3.84, "r²SCAN+rVV10 with spin–orbit coupling": -3.57}, "above_the_valence_band_eV": {"HSE06": 2.32, "screened hybrid": 2.57, "r²SCAN+rVV10": 2.08, "rev-vdW-DF2": 1.8, "r²SCAN+rVV10 with spin–orbit coupling": 1.86}, "below_the_conduction_band_eV": {"HSE06": -0.08, "screened hybrid": 0.19, "r²SCAN+rVV10": -0.23, "rev-vdW-DF2": -0.06, "r²SCAN+rVV10 with spin–orbit coupling": -0.28}, "notes_on_the_results": {"caution": ["In rev-vdW-DF2 a carrier spreads over the cell, unlike in HSE06. At the charge 0, r²SCAN+rVV10 has another shape or spin than HSE06, and rev-vdW-DF2 starts from that."]}}], "agreement_of_the_methods": "HSE06, r²SCAN+rVV10 and rev-vdW-DF2 agree on the sign of the formation energy from the elements, and span 0.31 eV, or 79% of the largest. HSE06, screened hybrid, r²SCAN+rVV10 and rev-vdW-DF2 agree on its charge at mid-gap. From the vacuum, the 4 functionals' (+1/0) levels span 0.14 eV, or 6% of HSE06's gap. From the vacuum, the 4 functionals' (0/-1) levels span 0.34 eV, or 15% of HSE06's gap.", "states": [{"charge": 1, "method": "HSE06", "net_spin_μB": 0, "structure": "One O lies 0.40 Å inwards from a site of S, with 1 H at 0.96 Å and 3 W at 2.18 Å. One H lies 0.56 Å outwards from a site of S, with 1 O at 0.96 Å.", "Bader_charges_e": ["O -1.26", "H +0.64"], "one_electron_levels_in_the_gap_eV": {"HSE06": [], "r²SCAN+rVV10 with spin–orbit coupling": []}, "charge_correction_eV": 0.79, "nearest_atoms": ["O 0.00 0.00 1.17", "H 0.00 0.00 2.14", "W -1.60 0.92 0.02", "W 0.00 -1.85 0.02", "W 1.60 0.92 0.02", "Se 0.00 0.00 -1.69", "S -1.59 2.75 1.58", "S 1.59 -2.75 1.58", "S 3.18 0.00 1.58", "S 1.59 2.75 1.58", "S -3.18 0.00 1.58", "S -1.59 -2.75 1.58", "W 0.00 3.70 0.05", "W -3.20 -1.85 0.05", "W 3.20 -1.85 0.05"]}, {"charge": 0, "method": "HSE06", "net_spin_μB": 1, "structure": "One O lies 0.23 Å inwards and 0.30 Å sideways from a site of S, with 1 H at 0.97 Å and 3 W at 2.14 (×2) and 2.67 Å. One H lies 0.67 Å outwards and 0.65 Å sideways from a site of S, with 1 O at 0.97 Å.", "largest_moments_μB": ["W 0.68", "O 0.07", "W 0.06", "W 0.06"], "Bader_charges_e": ["O -1.23", "H +0.60"], "one_electron_levels_in_the_gap_eV": {"HSE06": ["1.02: up, filled, 63% on W, 14% on S, 13% on Se, 8% on O"], "r²SCAN+rVV10 with spin–orbit coupling": ["1.38: filled"]}, "nearest_atoms": ["O 0.00 -0.17 1.36", "H 0.00 0.17 2.26", "W -1.58 0.48 0.08", "W 1.58 0.48 0.08", "W 0.00 -2.43 -0.06", "S 1.60 2.33 1.61", "S -1.60 2.33 1.61", "Se 0.00 -0.48 -1.61", "S 3.17 -0.48 1.60", "S -3.17 -0.48 1.60", "S 1.57 -3.25 1.56", "S -1.57 -3.26 1.56", "W 0.00 3.25 0.07"], "next_states_found": [{"higher_by_eV": {"HSE06": 0.03}, "net_spin_μB": 1, "structure": "One O lies 0.43 Å inwards from a site of S, with 1 H at 0.96 Å and 3 W at 2.18 and 2.21 (×2) Å. One H lies 0.53 Å outwards from a site of S, with 1 O at 0.96 Å."}]}, {"charge": -1, "method": "HSE06", "net_spin_μB": 0, "structure": "One O lies 0.45 Å sideways from a site of S, with 1 H at 0.97 Å and 2 W at 2.16 Å. From it, that site's other neighbours are 1 W at 2.89 Å. One H lies 0.77 Å outwards and 1.07 Å sideways from a site of S, with 1 O at 0.97 Å.", "Bader_charges_e": ["O -1.18", "H +0.55"], "one_electron_levels_in_the_gap_eV": {"HSE06": ["1.31: filled, 63% on W, 15% on Se, 14% on S, 6% on O"], "r²SCAN+rVV10 with spin–orbit coupling": ["0.99 (×2): filled"]}, "charge_correction_eV": 0.75, "nearest_atoms": ["O 0.00 -0.31 1.61", "H 0.00 0.31 2.36", "W -1.49 0.13 0.12", "W 1.49 0.13 0.12", "S 1.60 2.03 1.61", "S -1.60 2.03 1.61", "W 0.00 -2.63 -0.12", "S 3.14 -0.80 1.60", "S -3.14 -0.80 1.60", "S 1.53 -3.51 1.52", "S -1.53 -3.51 1.52", "Se 0.00 -0.74 -1.71", "W 0.00 2.98 0.09"], "next_states_found": [{"higher_by_eV": {"HSE06": 0.1}, "net_spin_μB": 2, "structure": "One O lies 0.46 Å inwards from a site of S, with 1 H at 0.96 Å and 3 W at 2.21 Å. One H lies 0.51 Å outwards from a site of S, with 1 O at 0.96 Å."}, {"higher_by_eV": {"HSE06": 0.14}, "net_spin_μB": 0, "structure": "One O lies 0.46 Å inwards and 0.05 Å sideways from a site of S, with 1 H at 0.96 Å and 3 W at 2.22 Å. One H lies 0.50 Å outwards and 0.05 Å sideways from a site of S, with 1 O at 0.96 Å. Its moments are opposed (a broken-symmetry state), so this isn't a true gap between multiplets."}]}], "lowest_neutral_shapes_of_the_search": [{"method": "r²SCAN+rVV10, roughly, in the small cell", "above_the_lowest_eV": 0.0, "net_spin_μB": 1, "structure": "One O lies 0.24 Å inwards and 0.28 Å sideways from a site of S, with 1 H at 0.97 Å and 3 W at 2.15 (×2) and 2.62 Å. One H lies 0.67 Å outwards and 0.61 Å sideways from a site of S, with 1 O at 0.97 Å."}, {"method": "r²SCAN+rVV10, roughly, in the small cell", "above_the_lowest_eV": 0.02, "net_spin_μB": 1, "structure": "One O lies 0.41 Å inwards from a site of S, with 1 H at 0.97 Å and 3 W at 2.20 (×2) and 2.25 Å. One H lies 0.56 Å outwards and 0.05 Å sideways from a site of S, with 1 O at 0.97 Å."}, {"method": "r²SCAN+rVV10, roughly, in the small cell", "above_the_lowest_eV": 0.2, "net_spin_μB": 1, "structure": "One O lies 0.16 Å inwards and 0.46 Å sideways from a site of S, with 1 H at 0.97 Å and 2 W at 2.13 Å. From it, that site's other neighbours are 1 W at 2.87 Å. One H lies 0.37 Å outwards and 0.36 Å sideways from a site of S, with 1 O at 0.97 Å."}, {"method": "r²SCAN+rVV10, roughly, in the small cell", "above_the_lowest_eV": 0.34, "net_spin_μB": 1, "structure": "One O lies 0.49 Å inwards and 0.11 Å sideways from a site of S, with 3 W at 2.05 and 2.09 (×2) Å. One H lies in the sheet's middle plane, bridging two atoms, with 3 W at 1.83 (×2) and 2.11 Å."}], "run_times": ["r²SCAN+rVV10 single point in our DFT code (48 atoms): 16 s on 4 vCPUs (AMD EPYC).", "r²SCAN+rVV10 rough relaxations of the search, up to eight in turn, in our DFT code, 18 runs (49 atoms): 76 to 1,667 s each on 4 vCPUs (AMD EPYC 9755).", "relaxations with a learned potential, and not DFT (49 atoms): 10 s on one shared H100.", "relaxations with the learned potential PET-MAD, and not DFT (49 atoms): 103 s on 16 vCPUs (AMD EPYC).", "r²SCAN+rVV10 single point in our DFT code, 5 runs (108 to 109 atoms): 44 to 159 s each on 16 vCPUs (AMD EPYC, AMD EPYC 9755).", "r²SCAN+rVV10 relaxation in our DFT code, 14 runs (109 atoms): 112 to 457 s each on 16 vCPUs (AMD EPYC 9755, Intel Xeon 6975P-C, Intel Xeon Platinum 8488C).", "HSE06 single point in our DFT code (108 atoms): 11 s on one H200.", "HSE06 relaxation in our DFT code, 9 runs (109 atoms): 14 to 41 s each on one H100.", "HSE06 search for a lower electronic state in our DFT code, 4 runs (109 atoms): 54 to 75 s each on one H100.", "r²SCAN+rVV10 search for a lower electronic state in our DFT code, 5 runs (109 atoms): 505 to 899 s each on 16 vCPUs (AMD EPYC 9755, Intel Xeon 6975P-C).", "screened hybrid single point in our DFT code (108 atoms): 29 s on one H200.", "screened hybrid single point with a search for a lower electronic state in our DFT code, 3 runs (109 atoms): 47 to 134 s each on one H100.", "rev-vdW-DF2 single point in our DFT code (108 atoms): 94 s on 16 vCPUs (Intel Xeon).", "rev-vdW-DF2 relaxation with a search for a lower electronic state in our DFT code, 3 runs (109 atoms): 103 to 337 s each on 16 vCPUs (AMD EPYC 9755, Intel Xeon 6975P-C).", "r²SCAN+rVV10 spin–orbit single point in our DFT code (108 atoms): 13 s on one H200.", "r²SCAN+rVV10 spin–orbit single point with a search for a lower electronic state in our DFT code, 3 runs (109 atoms): 23 to 50 s each on one H100."]}